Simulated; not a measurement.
{"formula": "Ta2Ru5Si", "space_group": "Pbam", "property": "electric field gradients and quadrupole couplings", "method": {"name": "r²SCAN", "program": "dft", "known_error": "In our tests on 74 crystals, 83 quadrupole couplings of various elements lay typically 10% from the measured ones, and within 25% four times in five, though small ones can be far off."}, "notes": ["The gradients are for atoms at rest. Vzz is the tensor's principal value of largest size. A coupling is the size of eQVzz/h, for the isotope's tabulated quadrupole moment Q (Stone, IAEA, INDC(NDS)-0833, 2021). A site's number counts its element's sites in the structure's order.", "Spin–orbit coupling is left out, which can move the gradients at and beside Ta. In our tests it moved some heavy elements' by next to nothing, and Bi's in Bi₂Se₃ by over half."], "caution": "Some of these results are doubtful; see the notes after them.", "values": {"sites": {"Ta": {"Vzz_1e21_V_per_m2": -7.2, "asymmetry": 0.52, "isotope": "181Ta", "quadrupole_coupling_size_MHz": 552, "highest_NQR_line_MHz": 115}, "Ru1": {"Vzz_1e21_V_per_m2": 10.2, "asymmetry": 0.13, "Vzz_axis": "at 53° to its shortest bond (to Ta)", "isotope": "101Ru", "quadrupole_coupling_size_MHz": 113, "highest_NQR_line_MHz": 33.8}, "Ru2": {"Vzz_1e21_V_per_m2": -2.37, "asymmetry": 0.19, "Vzz_axis": "along c", "isotope": "101Ru", "quadrupole_coupling_size_MHz": 26.4, "highest_NQR_line_MHz": 7.85}, "Ru3": {"Vzz_1e21_V_per_m2": 6.37, "asymmetry": 0.24, "Vzz_axis": "at 49° to its shortest bond (to Si)", "isotope": "101Ru", "quadrupole_coupling_size_MHz": 70.8, "highest_NQR_line_MHz": 21.0}, "Si": {"Vzz_1e21_V_per_m2": 2.46, "asymmetry": 0.16}}}, "structure": {"cell": {"a": 5.351, "b": 10.355, "c": 4.122}, "sites": [["Ta", "4g", 0.1609, 0.1389, 0], ["Ru", "2b", 0, 0, 0.5], ["Ru", "4g", 0.1736, 0.3932, 0], ["Ru", "4h", 0.1037, 0.7378, 0.5], ["Si", "2d", 0, 0.5, 0.5]], "relaxed_in": "r²SCAN", "starting_structure": "a guess, made by putting other elements into another crystal's structure, and relaxing or resizing it with learned potentials"}, "ground_state": {"method": "r²SCAN", "program": "dft", "energy_above_hull_meV_per_atom": 0, "magnetic_order": "none"}, "notes_on_the_results": {"notes": ["By Löwdin's projections, Ru1's d orbitals hold 7.35 electrons, and dxy + dx²−y² − (dxz + dyz)/2 − dz² is +0.09, with z along the axis of Vzz; Ru2's d orbitals hold 7.40 electrons, and dxy + dx²−y² − (dxz + dyz)/2 − dz² is +0.01, with z along the axis of Vzz; Ru3's d orbitals hold 7.33 electrons, and dxy + dx²−y² − (dxz + dyz)/2 − dz² is +0.10, with z along the axis of Vzz. These counts move charge from anions to cations, so they compare only between sites with like neighbours, and to about 0.03 electron. A positive imbalance makes Vzz more positive, but uneven p orbitals, which aren't counted, often outweigh it.", "At Ta and Si, a coarser mesh of k-points may change the gradient by up to a quarter, or by 0.04 × 10²¹ V/m² where it is small."]}, "run_times": {"this_property": ["r²SCAN single point with electric field gradients, 2 runs (16 atoms): 13 s (840 k-points) and 13 s (378 k-points) on 16 vCPUs (AMD EPYC).", "r²SCAN single point (16 atoms, 378 k-points): 23 s on 16 vCPUs (AMD EPYC).", "Together these used 13 vCPU-minutes."]}}